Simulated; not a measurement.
{"film": "amorphous In–Ga–Zn oxide (In:Ga:Zn = 2:1:3)", "defect": "one added H", "series": "Added H atoms in amorphous In–Ga–Zn oxide (In:Ga:Zn = 2:1:3), from site to site", "method": "Plane-wave PAW DFT in our DFT code, at the one k-point (¼, ¼, ¼) and at the film's own fixed lattice. r²SCAN found the structures, with the middle of a smooth cutoff at 330 eV in the searches and then at 540 eV. HSE06, DD-PBE0 and HISS are single points at those structures, at 510 eV. DD-PBE0 has 1/ε∞ = 0.26 of exact exchange, by the film's calculated ε∞, and HISS is a double range-separated hybrid. An even number of electrons was relaxed without spin, and then tested for a lower magnetic state in r²SCAN, but in the hybrids only at saddles with a narrow gap. \"HSE06, relaxed\" is no single point, but has each structure converged again in HSE06. At each charge DFT relaxed starting structures about the site, and for a full shell that stayed there a learned potential proposed more. The lowest form at the site was taken, which needn't be the lowest in the cell. Where hops were searched, it then settled, step by step, into any lower minimum that it reaches with its electrons kept, either over less than 0.2 eV or, if that minimum is no hop away, by a way no higher than its lowest hop. Values are for the settled form unless they say otherwise. H was searched throughout one sphere, of radius 3.5 Å about an O, so its forms lie at different places. At +1 it's a hydroxyl. At −1 it was searched as H⁻ on metal, and separately as a hydroxyl beside two electrons that metals trap within 4.2 Å of the H, and a level takes the lower of those in each method unless it says otherwise. That second search mostly began by drawing two metals together as the O between them made way. It had no learned potential, hops or settling, so how fast its form arises is unknown, and charge 0 wasn't started from it. A hop moves an O or H by over 1.5 Å to another site, or changes what an H is bonded to. It keeps any trapped electrons at every minimum and saddle on its way, and in r²SCAN has a barrier back of at least 0.15 eV. Its barrier is r²SCAN's highest saddle over the start, with no zero-point energy or correction for images. Where it has several, those within 0.1 eV of that one were tested too, and some lower ones, as where its prefactor is large. Its rate adds the waiting time over any of them that lengthens the wait by a quarter or more in some method. An untested one may still be the slowest. A rate is along that one way, and counts no time in any minimum but the start. A hop's end may fall further. A single hop may be undone, so these aren't the activation energies of diffusion. Climbing-image nudged elastic bands (NEBs) ran towards the likeliest neighbouring minima. A saddle was sought at each hump, and any that converged was relaxed down both sides, until saddles, or NEBs with no hump, joined the two ends, or a few rounds had run. The lowest hops found are given, with each sort of end in turn. Rates are from harmonic transition-state theory with quantum modes and no thermal expansion, times Skodje and Truhlar's tunnelling factor for a parabolic barrier. A prefactor is one saddle's rate divided by exp(−barrier/kT), so it includes the zero-point energy, which the barrier leaves out. Every method's rate has r²SCAN's prefactor, in which any other mode within 15 cm⁻¹ of zero counts as 15. The modes are the whole cell's, at the lower cutoff. Structures and charges are r²SCAN's. In, Ga and Zn count as bonded to O within 2.65, 2.35 and 2.5 Å, and to H within 2.45, 2.2 and 2.25. A bond to O is broken or made if it passes that by 0.15 Å on both sides. Coordinates are in Å from the O, the vacant site, the H or the middle of two H.", "film's_making": "The film is modelled by 7 cubic, periodic and stoichiometric cells of 162 atoms, with no surface and no hydrogen of their own. A learned potential cooled each from a melt, at 10 K/ps from 1,900 to 700 K, at no pressure. 3 more of this film's cells were dropped for beginning to crystallise. r²SCAN relaxed the cells to zero pressure, though a cube keeps a shear stress of about 1 GPa, and aged them: it put a vacancy (neutral, and +2) or a proton at each O, or a hydride beside each metal atom, relaxed, undid that and relaxed again, and kept any form that was over 0.04 eV lower with no O–O or metal–metal bond. A wider search can still find lower ones. A sputtered or ALD film isn't made so, and its structure may differ.", "known_errors": "At 34 sites r²SCAN's search was repeated with twice the effort and another seed. Of their 50 lowest barriers, 37 stayed within 0.05 eV. The rest moved by a median of 24%, and three several-fold, mostly as the defect began in another form. At the full cutoff and with opposite finite differences, 12 hops' r²SCAN prefactors moved by 0.08 of a decade (root mean square; 20%), but the harmonic approximation itself wasn't tested. Converged again in cells eight times as large, in r²SCAN at the lower cutoff, 61 barriers moved by 0.10 eV (root mean square; 12% of their mean), and most where the defect rearranges the film widely. Nine more had saddles whose filled level lay over r²SCAN's conduction edge or within 0.3 eV of it, and at least four of those ionised. Even with their electrons kept at the defect, the nine fell by 25% on average (17% in HSE06 at those structures), and two by over 75%. At the same structures, 31 r²SCAN barriers differed in VASP by 0.05 eV (root mean square; 6%). Against the RPA at the same structures, 36 barriers of defects with H were on average 12% lower in r²SCAN, and 7 to 8% in HSE06 and DD-PBE0, while HISS's scattered by 12%. For 24 of bare vacancies, the root mean square difference was 5% in HSE06 and DD-PBE0, 10% in r²SCAN and 14% in HISS. ", "lab_check": "We found no measurement of single hops in a film, or of H⁻'s, so only H⁺'s long-range diffusion was tested. For H⁺ in crystalline In₂O₃, HSE06's diffusivity at 450 °C was 6 times the measured one, within our bar of 30 times, but its activation energy was 44% (0.21 eV) too high, which misses our bar of 25%. In amorphous InGaZnO₄, HSE06's diffusivity (a geometric mean of eight cells) was off from four measured ones by a factor of 12 (from the logarithms' root mean square), within the bar of 30, being about 12 times too low at 100 °C and 19 times too high at 400. Its activation energy was 54% (0.44 eV) over the slope through those four, which misses the bar of 25%, and the other methods' were 46 to 68% over. The search was widened after the first comparison, in which HSE06 had a factor of 14 and 61%. The four are from one study, by way of a later paper's figure, of films rich in H whose ratio we took to be 1:1:1, and don't lie on one line: deuterium's slope up to 200 °C is 0.89 eV, and H's from 300 °C is 1.29. In crystalline ZnO, where we set no bar as measured slopes disagree, HSE06's diffusivity at 300 °C was about 85 times two measured ones, which traps may lower. Models of films' anneals and transistors' drift that were built on like calculations have missed their tests against measurements.", "cell": {"atoms": "In24 Ga12 Zn36 O90", "side_Å": 12.76, "film's_density_g/cm³": 6.06}, "site": "cell 7, site 72, an O that was chosen at random, apart from its cell's others", "charges": [{"charge": "+1", "start": {"hydrogen_is": "a hydroxyl", "hydrogen": [{"nearest_O_Å": 1.012, "next_O_Å": 1.62, "between_those_O_Å": 2.58, "nearest_O's_metals": "Ga at 1.91 Å (4 O), Zn at 2.23 Å (5 O), In at 2.30 Å (6 O)", "Bader_charge_e": 0.63}]}, "search": "31 relaxations at neighbouring places, 52 NEBs and 68 saddles", "hops": [{"hop": "the proton moves to another O", "saddles_on_the_way": 2, "H_moves_Å": [1.78], "film's_change": {"furthest_move": "O by 0.41 Å"}, "saddle": {"its_unstable_mode_moves_most": "H", "hydrogen": [{"nearest_O_Å": 1.192, "next_O_Å": 1.27, "between_those_O_Å": 2.46, "nearest_O's_metals": "Ga at 1.83 Å (4 O), Zn at 1.93 Å (4 O), Zn at 2.18 Å (5 O)", "Bader_charge_e": 0.62}], "atoms_within_3.5_Å_of_the_moving_H_xyz": "H 0.00 0.00 0.00; O 1.11 -0.32 0.30; O -1.19 0.39 -0.23; Zn -1.73 -1.49 0.29; Zn 1.78 1.49 0.22; Ga 1.04 -0.97 2.01; O -0.62 -2.06 -1.32; O 1.04 1.76 -1.65; In -0.88 1.08 -2.27; Zn -1.89 1.78 0.99; O -0.64 -1.73 2.11; Zn 2.80 -1.04 -0.88; O -1.25 1.45 2.75; Ga 0.44 -3.38 -0.65; Zn -1.79 -0.42 2.97", "imaginary_wavenumber_cm⁻¹": 808}, "end": {"hydrogen_is": "a hydroxyl", "hydrogen": [{"nearest_O_Å": 0.987, "next_O_Å": 1.92, "between_those_O_Å": 2.89, "nearest_O's_metals": "Zn at 2.05 Å (4 O), Zn at 2.13 Å (5 O), In at 2.25 Å (5 O)", "Bader_charge_e": 0.59}]}, "end_over_the_start_eV": {"r²SCAN": 0.13, "HSE06": 0.11, "DD-PBE0": 0.1, "HISS": 0.08, "HSE06, relaxed": 0.1}, "barrier_eV": {"r²SCAN": 0.39, "HSE06": 0.37, "DD-PBE0": 0.37, "HISS": 0.37, "HSE06, relaxed": 0.37}, "barrier's_range_across_methods": {"eV": 0.02, "percent_of_their_mean": 6}, "zero-point_change_eV": -0.11, "rates": {"100 °C": {"prefactor_THz": 460.0, "log10_of_the_rate_per_second": {"r²SCAN": 9.4, "HSE06": 9.7, "DD-PBE0": 9.7, "HISS": 9.7, "HSE06, relaxed": 9.7}, "range_in_decades": 0.3, "H's_rate_over_D's": 3.8}, "250 °C": {"prefactor_THz": 170.0, "log10_of_the_rate_per_second": {"r²SCAN": 10.5, "HSE06": 10.7, "DD-PBE0": 10.7, "HISS": 10.7, "HSE06, relaxed": 10.7}, "range_in_decades": 0.2, "H's_rate_over_D's": 2.5}, "400 °C": {"prefactor_THz": 110.0, "log10_of_the_rate_per_second": {"r²SCAN": 11.1, "HSE06": 11.3, "DD-PBE0": 11.3, "HISS": 11.3, "HSE06, relaxed": 11.3}, "range_in_decades": 0.2, "H's_rate_over_D's": 2.1}}}, {"hop": "the proton moves to another O", "saddles_on_the_way": 2, "H_moves_Å": [1.96], "film's_change": {"furthest_move": "O by 0.80 Å", "move_over_0.5_Å": "1 O and 1 Zn", "bonds_broken": "1 Zn–O"}, "saddle": {"its_unstable_mode_moves_most": "H", "hydrogen": [{"nearest_O_Å": 1.007, "next_O_Å": 1.61, "between_those_O_Å": 2.56, "nearest_O's_metals": "Ga at 1.82 Å (4 O), Zn at 1.94 Å (4 O), Zn at 2.43 Å (5 O)", "Bader_charge_e": 0.63}], "atoms_within_3.5_Å_of_the_moving_H_xyz": "H 0.00 0.00 0.00; O -0.09 0.82 0.57; O 0.68 -1.34 -0.57; Zn 1.81 0.45 -0.90; Ga -0.98 -2.04 -0.57; Ga -0.47 0.36 2.29; O -1.98 -0.65 -1.23; Zn 0.25 2.71 0.31; Zn -3.04 -0.07 0.34; O 3.00 -0.64 0.13; O -2.16 -0.35 2.24; O 2.20 2.31 0.00; O 1.52 0.78 -2.73; O 0.44 -1.07 3.08; O -1.26 -2.97 1.02; O -0.49 3.03 -1.49; Zn 2.30 -2.51 -0.67; In 2.50 -1.28 2.09", "imaginary_wavenumber_cm⁻¹": 144}, "end": {"hydrogen_is": "a hydroxyl", "hydrogen": [{"nearest_O_Å": 0.985, "next_O_Å": 1.65, "between_those_O_Å": 2.63, "nearest_O's_metals": "Ga at 1.83 Å (4 O), Zn at 2.01 Å (5 O)", "Bader_charge_e": 0.6}]}, "end_over_the_start_eV": {"r²SCAN": 0.16, "HSE06": 0.09, "DD-PBE0": 0.08, "HISS": -0.05, "HSE06, relaxed": 0.09}, "barrier_eV": {"r²SCAN": 0.59, "HSE06": 0.51, "DD-PBE0": 0.5, "HISS": 0.39, "HSE06, relaxed": 0.51}, "barrier's_range_across_methods": {"eV": 0.19, "percent_of_their_mean": 38}, "zero-point_change_eV": -0.01, "rates": {"100 °C": {"prefactor_THz": 9.8, "log10_of_the_rate_per_second": {"r²SCAN": 5.1, "HSE06": 6.1, "DD-PBE0": 6.2, "HISS": 7.7, "HSE06, relaxed": 6.1}, "range_in_decades": 2.6, "H's_rate_over_D's": 1.3}, "250 °C": {"prefactor_THz": 9.9, "log10_of_the_rate_per_second": {"r²SCAN": 7.3, "HSE06": 8.0, "DD-PBE0": 8.1, "HISS": 9.2, "HSE06, relaxed": 8.1}, "range_in_decades": 1.9, "H's_rate_over_D's": 1.2}, "400 °C": {"prefactor_THz": 10.0, "log10_of_the_rate_per_second": {"r²SCAN": 8.6, "HSE06": 9.2, "DD-PBE0": 9.2, "HISS": 10.0, "HSE06, relaxed": 9.2}, "range_in_decades": 1.4, "H's_rate_over_D's": 1.2}}}, {"hop": "the proton moves to another O", "saddles_on_the_way": 2, "at_the_highest": "H turns on its O", "H_moves_Å": [3.05], "film's_change": {"furthest_move": "O by 0.50 Å", "bonds_broken": "1 In–O and 1 Zn–O", "bonds_made": "1 Zn–O"}, "saddle": {"its_unstable_mode_moves_most": "H", "hydrogen": [{"nearest_O_Å": 0.964, "next_O_Å": 2.26, "between_those_O_Å": 2.91, "nearest_O's_metals": "Ga at 1.90 Å (4 O), In at 2.17 Å (6 O)", "Bader_charge_e": 0.54}], "atoms_within_3.5_Å_of_the_moving_H_xyz": "H 0.00 0.00 0.00; O 0.90 -0.23 -0.26; Zn -0.71 0.31 1.93; O -0.57 1.96 0.97; In 0.62 -0.17 -2.41; O -1.15 1.28 -1.83; Ga 1.80 -1.67 0.59; Zn -2.03 -1.59 -0.16; O -1.21 -1.59 1.68; O -0.92 -1.75 -1.78; In 0.20 2.66 -0.90; O -3.20 -0.12 0.36; O 2.64 0.97 1.62", "imaginary_wavenumber_cm⁻¹": 302}, "end": {"hydrogen_is": "a hydroxyl", "hydrogen": [{"nearest_O_Å": 1.016, "next_O_Å": 1.56, "between_those_O_Å": 2.57, "nearest_O's_metals": "Zn at 2.01 Å (4 O), Zn at 2.02 Å (4 O), Zn at 2.03 Å (4 O)", "Bader_charge_e": 0.61}]}, "end_over_the_start_eV": {"r²SCAN": 0.62, "HSE06": 0.56, "DD-PBE0": 0.57, "HISS": 0.55, "HSE06, relaxed": 0.56}, "barrier_eV": {"r²SCAN": 0.81, "HSE06": 0.84, "DD-PBE0": 0.84, "HISS": 0.84, "HSE06, relaxed": 0.84}, "barrier's_range_across_methods": {"eV": 0.03, "percent_of_their_mean": 4}, "zero-point_change_eV": -0.02, "rates": {"100 °C": {"prefactor_THz": 17.0, "log10_of_the_rate_per_second": {"r²SCAN": 2.3, "HSE06": 1.8, "DD-PBE0": 1.8, "HISS": 1.8, "HSE06, relaxed": 1.8}, "range_in_decades": 0.5, "H's_rate_over_D's": 1.2}, "250 °C": {"prefactor_THz": 19.0, "log10_of_the_rate_per_second": {"r²SCAN": 5.5, "HSE06": 5.1, "DD-PBE0": 5.1, "HISS": 5.2, "HSE06, relaxed": 5.1}, "range_in_decades": 0.3, "H's_rate_over_D's": 1.1}, "400 °C": {"prefactor_THz": 21.0, "log10_of_the_rate_per_second": {"r²SCAN": 7.2, "HSE06": 7.0, "DD-PBE0": 7.0, "HISS": 7.0, "HSE06, relaxed": 7.0}, "range_in_decades": 0.3, "H's_rate_over_D's": 1.1}}}], "notes": ["It also shifts to and from a neighbouring place, over less than 0.2 eV and with too low a barrier back to count as a hop."]}, {"charge": "−1", "start": {"hydrogen_is": "H on metal", "hydrogen": [{"nearest_O_Å": 2.412, "its_metals": "Ga at 1.65 Å (4 O), In at 1.93 Å (5 O)", "Bader_charge_e": -0.47}]}, "search": "22 relaxations at neighbouring places, 13 NEBs and 18 saddles", "ionising": "It can give electrons to the conduction band, as it becomes a hydroxyl. In r²SCAN the lowest such way found has its top 0.91 eV over the start. That is only an upper bound, and has no rate, since the band lies well over its true edge at this k-point.", "hops": [{"hop": "H moves among the metals", "saddles_on_the_way": 1, "H_moves_Å": [3.36], "film's_change": {"furthest_move": "O by 1.45 Å", "move_over_0.5_Å": "2 O, 1 Zn, 1 In and 1 Ga", "bonds_broken": "1 In–O and 3 Zn–O", "bonds_made": "2 In–O, 1 Ga–O and 1 Zn–O"}, "saddle": {"its_unstable_mode_moves_most": "H", "hydrogen": [{"nearest_O_Å": 2.417, "its_metals": "Ga at 1.72 Å (4 O), Zn at 2.00 Å (4 O), Zn at 2.18 Å (4 O)", "Bader_charge_e": -0.47}], "atoms_within_3.5_Å_of_the_moving_H_xyz": "H 0.00 0.00 0.00; Ga -1.26 -1.17 0.09; Zn -0.79 0.82 -1.64; Zn 2.11 0.33 -0.47; O -1.76 -0.15 1.65; O -1.20 -1.25 -1.76; O 1.15 0.67 -2.10; O 2.31 -1.13 0.72; O -1.11 2.40 -0.45; O -0.53 -2.61 1.10; Zn -0.51 -1.23 2.71; In -1.88 1.97 1.48; In 1.50 -2.93 0.09; O 2.61 1.97 0.52; Zn 0.32 -1.42 -3.00", "imaginary_wavenumber_cm⁻¹": 118}, "end": {"hydrogen_is": "H on metal", "hydrogen": [{"nearest_O_Å": 2.58, "its_metals": "Zn at 1.60 Å (3 O), Ga at 1.75 Å (4 O)", "Bader_charge_e": -0.44}]}, "end_over_the_start_eV": {"r²SCAN": -0.64, "HSE06": -0.49, "DD-PBE0": -0.49, "HISS": -0.37, "HSE06, relaxed": -0.48}, "barrier_eV": {"r²SCAN": 0.77, "HSE06": 0.88, "DD-PBE0": 0.9, "HISS": 1.09, "HSE06, relaxed": 0.89}, "barrier's_range_across_methods": {"eV": 0.32, "percent_of_their_mean": 35}, "zero-point_change_eV": -0.08, "rates": {"100 °C": {"prefactor_THz": 43.0, "log10_of_the_rate_per_second": {"r²SCAN": 3.2, "HSE06": 1.7, "DD-PBE0": 1.5, "HISS": -1.0, "HSE06, relaxed": 1.6}, "range_in_decades": 4.3, "H's_rate_over_D's": 1.2}, "250 °C": {"prefactor_THz": 28.0, "log10_of_the_rate_per_second": {"r²SCAN": 6.0, "HSE06": 4.9, "DD-PBE0": 4.8, "HISS": 3.0, "HSE06, relaxed": 4.9}, "range_in_decades": 3.1, "H's_rate_over_D's": 1.2}, "400 °C": {"prefactor_THz": 23.0, "log10_of_the_rate_per_second": {"r²SCAN": 7.6, "HSE06": 6.7, "DD-PBE0": 6.6, "HISS": 5.2, "HSE06, relaxed": 6.7}, "range_in_decades": 2.4, "H's_rate_over_D's": 1.1}}}, {"hop": "H moves among the metals", "saddles_on_the_way": 1, "H_moves_Å": [3.21], "film's_change": {"furthest_move": "O by 2.11 Å", "move_over_0.5_Å": "3 O and 1 Zn", "bonds_broken": "1 In–O and 4 Zn–O", "bonds_made": "2 In–O and 2 Zn–O"}, "saddle": {"its_unstable_mode_moves_most": "H", "hydrogen": [{"nearest_O_Å": 2.249, "its_metals": "Zn at 1.65 Å (4 O), In at 1.87 Å (5 O), Zn at 2.07 Å (4 O)", "Bader_charge_e": -0.4}], "atoms_within_3.5_Å_of_the_moving_H_xyz": "H 0.00 0.00 0.00; Zn -0.08 -0.40 1.60; In 1.31 1.01 -0.87; Zn -1.04 -1.33 -1.19; O 0.79 -1.01 -1.85; O -1.57 1.53 0.65; O -1.66 -1.47 0.72; O 1.83 0.96 1.19; O -2.45 -0.07 -1.79; In -3.12 0.15 0.28; Zn 1.74 -2.53 -1.05; O 1.16 3.05 -0.21; O 0.51 -2.37 2.28; O -0.24 0.04 3.49", "imaginary_wavenumber_cm⁻¹": 62}, "end": {"hydrogen_is": "H on metal", "hydrogen": [{"nearest_O_Å": 2.495, "its_metals": "Zn at 1.60 Å (3 O), In at 2.01 Å (5 O), In at 2.44 Å (5 O)", "Bader_charge_e": -0.46}]}, "end_over_the_start_eV": {"r²SCAN": -0.01, "HSE06": 0.08, "DD-PBE0": 0.08, "HISS": 0.16, "HSE06, relaxed": 0.09}, "barrier_eV": {"r²SCAN": 1.14, "HSE06": 1.2, "DD-PBE0": 1.21, "HISS": 1.35, "HSE06, relaxed": 1.2}, "barrier's_range_across_methods": {"eV": 0.21, "percent_of_their_mean": 17}, "zero-point_change_eV": -0.03, "rates": {"100 °C": {"prefactor_THz": 17.0, "log10_of_the_rate_per_second": {"HSE06": -3.0, "DD-PBE0": -3.2, "HISS": -4.9, "HSE06, relaxed": -3.0}, "range_in_decades": 2.0, "H's_rate_over_D's": 1.1}, "250 °C": {"prefactor_THz": 16.0, "log10_of_the_rate_per_second": {"HSE06": 1.6, "DD-PBE0": 1.5, "HISS": 0.2, "HSE06, relaxed": 1.6}, "range_in_decades": 1.4, "H's_rate_over_D's": 1.1}, "400 °C": {"prefactor_THz": 15.0, "log10_of_the_rate_per_second": {"HSE06": 4.2, "DD-PBE0": 4.1, "HISS": 3.1, "HSE06, relaxed": 4.2}, "range_in_decades": 1.1, "H's_rate_over_D's": 1.0}}, "notes": ["At the saddle, in r²SCAN, the highest filled level lies over the conduction edge or within 0.3 eV of it, so in a larger cell the band may take its electrons."]}]}], "note_on_the_runs": "A run of rough relaxations has up to four, with the time of all and the steps of the longest.", "run_times": ["rough r²SCAN relaxations of a search, in our DFT code, 15 runs (163 atoms): 126 to 954 s each on 4 vCPUs (AMD EPYC, Intel Xeon).", "rough r²SCAN bands, with their saddles and descents, in our DFT code, 31 runs (163 atoms): 234 to 5,675 s each on 8 vCPUs (AMD EPYC, Intel Xeon).", "rough r²SCAN bands, with their saddles and descents, in our DFT code, 34 runs (163 atoms): 169 to 3,617 s each on 4 vCPUs (AMD EPYC, Intel Xeon).", "r²SCAN saddle search and single point, in our DFT code, 6 runs (163 atoms): 203 to 630 s each on 8 vCPUs (AMD EPYC, Intel Xeon).", "single points in HSE06, DD-PBE0, HISS, with the search for lower states, in our DFT code, 10 runs (163 atoms): 41 to 74 s each on one H100.", "HSE06 saddle search and single point, in our DFT code, 5 runs (163 atoms): 29 to 39 s each on one H100.", "r²SCAN relaxation and single point, in our DFT code, 5 runs (163 atoms): 225 to 372 s each on 8 vCPUs (Intel Xeon).", "HSE06 relaxation and single point, in our DFT code, 5 runs (163 atoms): 24 to 31 s each on one H100.", "the whole cell's rough r²SCAN force constants, by finite differences, in our DFT code, 8 runs (163 atoms): 171 to 216 s each on one H100.", "single points in r²SCAN, HSE06, DD-PBE0, HISS, with the search for lower states, in our DFT code, 2 runs (163 atoms): 56 to 58 s each on one H100."]}